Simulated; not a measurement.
{"title": "BH₃(g) → BH₂* + H*, at the two atoms of one dimer (bare Si and bare Ge) on otherwise H-covered Si(001)-2×1", "sort": "dissociative adsorption", "process": "epitaxy on Si from the vapour, or its doping, pretreatment or contamination", "equation": "BH₃(g) → BH₂* + H*", "surface": "H-covered Si(001)-2×1: rows of dimers, eight to a cell. Each dangling bond bears H, except at the reacting site. The site is the two atoms of one dimer (Si and Ge), which are bare. What it costs to uncover a site isn't counted. In the equation, * marks a group on the surface.", "molecules": ["borane"], "series": [{"series": "dissociative adsorption, as the site's atoms change (reaction: BH₃(g) → BH₂* + H*; crystal: Si; face: (001)-2×1; cover of the other sites: H; site: the two atoms of one dimer)", "what_changes": "the site's atoms", "here": "at the two atoms of one dimer (bare Si and bare Ge)"}, {"series": "dissociative adsorption, as the reaction changes (crystal: Si; face: (001)-2×1; cover of the other sites: H; at the two atoms of one dimer (bare Si and bare Ge))", "what_changes": "the reaction", "here": "BH₃(g) → BH₂* + H*"}, {"series": "dissociative adsorption, as the cover of the other sites changes (reaction: BH₃(g) → BH₂* + H*; crystal: Si; face: (001)-2×1; at the two atoms of one dimer (bare Si and bare Ge))", "what_changes": "the cover of the other sites", "here": "H"}, {"series": "dissociative adsorption, as the face changes (reaction: BH₃(g) → BH₂* + H*; crystal: Si; cover of the other sites: H; site's atoms: Si and Ge)", "what_changes": "the face", "here": "(001)-2×1, at the two atoms of one dimer (bare Si and bare Ge)"}], "method": {"slab": "The slab has 7 atomic layers, and was built at the bulk's r²SCAN+rVV10 lattice constants. Its lowest two layers are held, as is the underside's ending of H. The top's reconstruction and cover were chosen, and weren't tested against others. For this record DFT relaxed all but the 64 held atoms of the slab's 158 (GeSi₁₁₁H₄₆), in a periodic cell of 15.37 by 15.37 Å at 90° (2.36 nm²) that is 25 Å high.", "dft": "Plane-wave PAW DFT in our DFT code, with a cutoff of 510 eV (around which the plane waves fade out), the single k-point (0.25, 0.25), Gaussian smearing of 0.02 eV and a dipole correction. Each gas is one molecule in a box, at the same cutoff. Structures were converged on r²SCAN+rVV10's own forces, to 0.03 eV/Å unless a doubt says otherwise, by our optimiser, in which a learned potential only chooses the next point. Each energy is then a single point with a search for lower electronic states, magnetic ones included. The values in HSE06-D3(BJ), rev-vdW-DF2, RPBE and ωB97M-V are such single points on r²SCAN+rVV10's structures, and not those methods' own minima or saddles. RPBE has no dispersion term, so can put a state that dispersion binds, as it does a large adsorbed molecule, far too high.", "search": "Paths were searched with the potential PET-MAD (PET-MAD-S 1.6, learned from r²SCAN without spin), with D3(BJ) added. From 2 choices of reacting atoms it relaxed 97 poses with the bonds half made, tried to climb from 13 of them to saddles, and drove the bonds from 10 other starts, and found 9 paths, repeats included. The choices were of these sorts: BH₂ goes to the Si atom and H to the Ge atom; BH₂ goes to the Ge atom and H to the Si atom. 3 of the lowest paths were then tried in DFT. The record gives one that runs downhill from the gas if there is one, and otherwise the lowest, preferring those without side reactions. Each saddle has a negative curvature in DFT, and was followed down on both sides. A lower path, or another reaction altogether, may exist. Any barrier between the gas and the path's start wasn't searched for in DFT.", "clusters": "A value “on a cluster” is the slab's in ωB97M-V, plus the named method's less ωB97M-V's on H15BGeSi8, which is cut from each structure around the reacting atoms, with H on its 12 cut bonds. A gas is its own cluster. Those runs are our DFT code's, all-electron and scalar-relativistic, with the functionals in x2c-TZVPPall with added diffuse functions, and with no counterpoise correction. CCSD(T) is on restricted Hartree–Fock orbitals, with a frozen core and frozen natural orbitals, in x2c-TZVPPall, and MP2 adds the step to x2c-QZVPPall with diffuse functions, without extrapolating. Whatever the cluster leaves out, such as most of a molecule's binding by dispersion, stays the hybrid's. As a test of the cut, the change from r²SCAN+rVV10 to ωB97M-V in the reaction energy differs by 0.04 eV between cluster and slab, or 2% of that value.", "zero_point_terms": "They are harmonic, from the vibrations of 10 atoms at and around the reacting bonds, with all the others held. Each is for r²SCAN+rVV10's own states, and needn't suit a method whose value is between others.", "warnings": "The optimiser's points go through the program's interface for dynamics, which can warn of a trajectory's energy whenever the search jumps to an unrelated structure. A real change of electronic state at a given structure shows against its single point, and is then listed as a doubt."}, "known_errors": ["This sort of step missed our check against measurements. Against 3 measured activation energies of hydrides' and HCl's sticking on Si(001) and Ge(001), with zero-point terms added and the lowest of our mechanisms for each, r²SCAN+rVV10 was off by 0.33 eV on average (98% of their mean size), and too low in each. On the same structures the error was 0.26 eV (77%) in HSE06-D3(BJ), 0.21 eV (62%) in rev-vdW-DF2, 0.19 eV (57%) in RPBE. An apparent activation energy of sticking is only a rough measure of the saddle's energy from the gas.", "In 94 random steps of this kind, a second search with two to four times the tries found a path more than 0.1 eV lower, or one with no barrier, in 6, where barriers averaged 1.0 eV. Six slower ones hadn't ended, and neither search can find a mechanism that wasn't among its routes.", "On our structures, mostly of non-metals, VASP's single points repeated 133 of r²SCAN+rVV10's barriers to 0.008 eV on average (1% of their mean size), and 159 reaction energies to 0.012 eV (1%). A finer k-mesh moved such values by under 0.01 eV on average (under 1%), and by 0.17 eV at most.", "Energies are electronic ones, extrapolated to no smearing, with no zero-point, thermal or entropy terms and no spin–orbit coupling. They hold for this slab and coverage, and the slab's size wasn't varied for this case."], "doubts": ["Some of these results are doubtful; see the notes after them."], "reacting_bonds": {"site_and_mechanism": "BH₂ goes to the Ge atom and H to the Si atom", "bonds_to_form": ["B159–Ge12", "H160–Si11"], "bonds_to_break": ["B159–H160"]}, "outcome": "One saddle was found on the path.", "values": [{"quantity": "barrier", "definition": "The energy of the saddle less that of the path's start.", "eV": {"r²SCAN+rVV10": 0.07, "CCSD(T) on a cluster": 0.02, "HSE06-D3(BJ)": 0.07, "rev-vdW-DF2": 0.07, "RPBE": 0.08, "ωB97M-V": 0.02}, "agreement": "The slab's 4 methods with dispersion span 0.05 eV.", "zero_point_term_to_add_eV": {"r²SCAN+rVV10": -0.05}}, {"quantity": "saddle's energy from the gas", "definition": "The energy of the saddle less that of the reactants apart. It's negative where the saddle lies below the gas's level.", "eV": {"r²SCAN+rVV10": -1.94, "CCSD(T) on a cluster": -1.85, "HSE06-D3(BJ)": -1.91, "rev-vdW-DF2": -1.66, "RPBE": -1.33, "ωB97M-V": -1.88}, "agreement": "The slab's 4 methods with dispersion agree on the sign, and span 0.28 eV, or 14% of r²SCAN+rVV10's value. RPBE, without dispersion, has the same sign as r²SCAN+rVV10.", "zero_point_term_to_add_eV": {"r²SCAN+rVV10": 0.06}}, {"quantity": "reverse barrier", "definition": "The energy of the saddle less that of the path's end.", "eV": {"r²SCAN+rVV10": 0.25, "CCSD(T) on a cluster": 0.18, "HSE06-D3(BJ)": 0.27, "rev-vdW-DF2": 0.31, "RPBE": 0.27, "ωB97M-V": 0.22}, "agreement": "The slab's 4 methods with dispersion span 0.09 eV, or 36% of r²SCAN+rVV10's value.", "zero_point_term_to_add_eV": {"r²SCAN+rVV10": -0.02}}, {"quantity": "adsorption energy", "definition": "The energy of the path's start less that of the reactants apart. It's negative where the gas binds. In that state Ge12–B159 formed already, though none of the step's bonds has parted. Only places near the reacting sites were searched.", "eV": {"r²SCAN+rVV10": -2.01, "CCSD(T) on a cluster": -1.86, "HSE06-D3(BJ)": -1.99, "rev-vdW-DF2": -1.74, "RPBE": -1.41, "ωB97M-V": -1.89}, "agreement": "The slab's 4 methods with dispersion agree on the sign, and span 0.27 eV, or 13% of r²SCAN+rVV10's value. RPBE, without dispersion, has the same sign as r²SCAN+rVV10.", "zero_point_term_to_add_eV": {"r²SCAN+rVV10": 0.11}}, {"quantity": "reaction energy", "definition": "The energy of the path's end less that of the reactants apart. It's negative where the step releases energy. The product is the minimum in which this path ends, and may not be the lowest.", "eV": {"r²SCAN+rVV10": -2.19, "CCSD(T) on a cluster": -2.03, "HSE06-D3(BJ)": -2.18, "rev-vdW-DF2": -1.98, "RPBE": -1.6, "ωB97M-V": -2.09}, "agreement": "The slab's 4 methods with dispersion agree on the sign, and span 0.21 eV, or 10% of r²SCAN+rVV10's value. RPBE, without dispersion, has the same sign as r²SCAN+rVV10.", "zero_point_term_to_add_eV": {"r²SCAN+rVV10": 0.08}}], "rate_constants": {"about": "log₁₀ of rates in s⁻¹ over one saddle at one site, by harmonic transition-state theory. Each takes its method's energies, and r²SCAN+rVV10's quantum vibrations of the atoms that the zero-point terms cover, with those under 50 cm⁻¹ raised to that. The spread is that of the methods with dispersion. It isn't the whole error, since tunnelling, other paths, anharmonic motion and the other atoms' entropy are left out. None is given where a barrier is too low for the theory, or from a molecule that the method binds by under 3kT. They haven't been checked against measurements, and aren't rates of growth or etching.", "tables": [{"of": "Backwards from the path's end over the saddle.", "rates": [{"celsius": 400, "log10_per_second": {"r²SCAN+rVV10": 11.2, "CCSD(T) on a cluster": 11.7, "HSE06-D3(BJ)": 11.0, "rev-vdW-DF2": 10.7, "RPBE": 11.1, "ωB97M-V": 11.5}, "spread_in_decades": 1.0}, {"celsius": 600, "log10_per_second": {"r²SCAN+rVV10": 11.6, "CCSD(T) on a cluster": 12.0, "HSE06-D3(BJ)": 11.5, "rev-vdW-DF2": 11.3, "RPBE": 11.5, "ωB97M-V": 11.8}, "spread_in_decades": 0.7}, {"celsius": 800, "log10_per_second": {"r²SCAN+rVV10": 11.9, "CCSD(T) on a cluster": 12.2, "HSE06-D3(BJ)": 11.8, "rev-vdW-DF2": 11.6, "RPBE": 11.8, "ωB97M-V": 12.1}, "spread_in_decades": 0.6}, {"celsius": 1000, "log10_per_second": {"r²SCAN+rVV10": 12.1, "CCSD(T) on a cluster": 12.4, "HSE06-D3(BJ)": 12.0, "rev-vdW-DF2": 11.8, "RPBE": 12.0, "ωB97M-V": 12.2}, "spread_in_decades": 0.6}]}]}, "notes": ["HSE06-D3(BJ)'s values are less sure, since the program warned of the surface before the step (dispersion reference change)."], "states": {"about": "All of these are r²SCAN+rVV10's, unless a key names another method. An atom's number is its place in the cell, and a bonded neighbour is any atom within about 1.3 times the sum of the covalent radii, which at a saddle can be a mere contact. Energies count from the surface before the step, with any arriving gas far away. An imaginary wavenumber is from DFT's curvature along a direction that the optimiser's model gave, so its size is a lower limit. Stiff vibrations are the harmonic ones above 1300 cm⁻¹, of the atoms around the reacting bonds alone. Bader's charges are left out where their basins were doubtful, and on a slab with covalent bonds between like atoms, where their signs can mislead. Löwdin's are on another scale, and are too positive by the electrons that their orbitals miss, as their mean shows. A slab's gap and edges are those of the whole thin slab at its k-points, surface states and underside included, so they aren't the material's own. Those points omit Γ, so they can overstate even the slab's gap, and serve only to compare states. Where a molecule has no bound empty level, its LUMO is a state of its box. The dipole is the whole cell's, and is positive where its positive end is on top.", "in_order": [{"state": "the surface before the step", "is": "a minimum", "bonded_neighbours_Å": {"Si11": "Si23 2.33, Si27 2.33, Ge12 2.40", "Ge12": "Si11 2.40, Si24 2.46, Si28 2.46"}, "loewdin_charges_e": {"Si11": 0.26, "Ge12": -0.19, "mean of all atoms": 0.04}, "gap_eV": {"r²SCAN+rVV10": 1.22, "HSE06-D3(BJ)": 1.63}, "band_edges_from_the_vacuum_eV": {"r²SCAN+rVV10": {"highest_filled": -5.27, "lowest_empty": -4.05}, "HSE06-D3(BJ)": {"highest_filled": -5.46, "lowest_empty": -3.83}}, "dipole_e_Å": 0.15}, {"state": "the arriving gas", "is": "a molecule of BH₃", "lengths_Å": {"B159–H160": 1.19}, "stiff_vibrations_per_cm": [2560, 2691, 2692], "bonded_neighbours_Å": {"B159": "H161 1.19, H162 1.19, H160 1.19", "H160": "B159 1.19"}, "loewdin_charges_e": {"B159": 0.02, "H160": 0.06, "mean of all atoms": 0.05}, "homo_lumo_gap_eV": {"r²SCAN+rVV10": 6.27, "HSE06-D3(BJ)": 7.17}}, {"state": "the path's start", "is": "a minimum", "energy_eV": -2.01, "lengths_Å": {"B159–Ge12": 2.11, "H160–Si11": 1.61, "B159–H160": 1.41}, "stiff_vibrations_per_cm": [1334, 1719, 2536, 2636], "bonded_neighbours_Å": {"Si11": "H160 1.61, B159 2.25, Si23 2.33, Si27 2.33, Ge12 2.45", "Ge12": "B159 2.11, Si24 2.39, Si28 2.39, Si11 2.45", "B159": "H161 1.20, H162 1.20, H160 1.41, Ge12 2.11, Si11 2.25", "H160": "B159 1.41, Si11 1.61"}, "loewdin_charges_e": {"Si11": 0.32, "Ge12": 0.04, "B159": -0.44, "H160": 0.09, "mean of all atoms": 0.04}, "gap_eV": {"r²SCAN+rVV10": 1.9, "HSE06-D3(BJ)": 2.33}, "dipole_e_Å": 0.1, "other_bonds_since_the_reactants": "Si11–B159 formed"}, {"state": "the saddle", "is": "a saddle", "energy_eV": -1.94, "lengths_Å": {"B159–Ge12": 2.03, "H160–Si11": 1.52, "B159–H160": 1.86}, "angles_deg": {"H160–B159–Ge12": 109, "B159–H160–Si11": 89}, "imaginary_wavenumber_per_cm": 353, "stiff_vibrations_per_cm": [2022, 2559, 2663], "bonded_neighbours_Å": {"Si11": "H160 1.52, Si23 2.34, Si27 2.34, B159 2.38, Ge12 2.53", "Ge12": "B159 2.03, Si24 2.39, Si28 2.39, Si11 2.53", "B159": "H162 1.19, H161 1.19, Ge12 2.03, Si11 2.38", "H160": "Si11 1.52"}, "loewdin_charges_e": {"Si11": 0.24, "Ge12": 0.08, "B159": -0.34, "H160": 0.03, "mean of all atoms": 0.04}, "gap_eV": {"r²SCAN+rVV10": 1.98, "HSE06-D3(BJ)": 2.43}, "dipole_e_Å": 0.12}, {"state": "the path's end", "is": "a minimum", "energy_eV": -2.19, "lengths_Å": {"B159–Ge12": 1.99, "H160–Si11": 1.5, "B159–H160": 2.88}, "stiff_vibrations_per_cm": [2112, 2488, 2566], "bonded_neighbours_Å": {"Si11": "H160 1.50, B159 2.08, Si27 2.35, Si23 2.35", "Ge12": "B159 1.99, Si24 2.37, Si28 2.38", "B159": "H162 1.20, H161 1.20, Ge12 1.99, Si11 2.08", "H160": "Si11 1.50"}, "loewdin_charges_e": {"Si11": 0.34, "Ge12": 0.38, "B159": -0.65, "H160": -0.06, "mean of all atoms": 0.04}, "gap_eV": {"r²SCAN+rVV10": 1.53, "HSE06-D3(BJ)": 2.01}, "dipole_e_Å": 0.0, "other_bonds_since_the_reactants": "Si11–B159 formed, and Si11–Ge12 parted"}]}, "structures": {"about": "Positions in Å of the reacting groups and the atoms that hold them, with the vacuum along +z. The slab is periodic in its plane, so two bonded atoms may be printed a cell apart. The minima and saddles are r²SCAN+rVV10's.", "the path's start": "Si11 8.55 7.69 14.75; Ge12 10.97 7.69 15.09; Si23 7.80 5.71 13.76; Si24 11.41 5.74 13.78; Si27 7.80 9.67 13.76; Si28 11.41 9.64 13.78; B159 9.63 7.69 16.72; H160 8.27 7.69 16.33; H161 9.63 8.73 17.30; H162 9.63 6.64 17.30", "the saddle": "Si11 8.43 7.69 14.87; Ge12 10.95 7.69 15.06; Si23 7.81 5.72 13.76; Si24 11.41 5.73 13.77; Si27 7.81 9.65 13.76; Si28 11.41 9.64 13.77; B159 9.86 7.69 16.77; H160 8.05 7.69 16.35; H161 9.72 8.73 17.33; H162 9.72 6.64 17.33", "the path's end": "Si11 7.93 7.69 15.16; Ge12 10.98 7.69 15.00; Si23 7.75 5.78 13.79; Si24 11.47 5.72 13.76; Si27 7.75 9.59 13.79; Si28 11.47 9.65 13.76; B159 9.59 7.69 16.41; H160 6.73 7.69 16.06; H161 9.50 8.73 17.01; H162 9.51 6.65 17.01"}, "notes_on_the_results": {"doubts": ["By the path's end, Si11–Ge12 parted too. The equation doesn't show that, and the energies include it."]}, "run_times": ["relaxations with the learned potential PET-MAD and D3(BJ) (158 atoms): 25 s on 8 vCPUs (Intel Xeon).", "r²SCAN+rVV10 relaxation in our DFT code, with the learned potential PET-MAD choosing the steps, 5 runs (158 to 162 atoms): 40 to 78 s each on 16 vCPUs (AMD EPYC).", "r²SCAN+rVV10 single point in our DFT code, with a search for lower electronic states, 8 runs (158 to 162 atoms): 86 to 163 s each on 16 vCPUs (AMD EPYC).", "search for the step's paths with the learned potential PET-MAD and D3(BJ) (162 atoms): 2,159 s on 16 vCPUs (Intel Xeon).", "r²SCAN+rVV10 relaxation of a molecule in our DFT code, with the learned potential PET-MAD choosing the steps (4 atoms): 18 s on 8 vCPUs (AMD EPYC).", "r²SCAN+rVV10 single point of a molecule in our DFT code, with a search for lower electronic states (4 atoms): 20 s on 8 vCPUs (AMD EPYC).", "r²SCAN+rVV10 search for saddles and their ends in our DFT code, with the learned potential PET-MAD choosing the steps (162 atoms): 539 s on 16 vCPUs (AMD EPYC).", "rev-vdW-DF2 single point of a molecule in our DFT code, with a search for lower electronic states (4 atoms): 9 s on 8 vCPUs (AMD EPYC).", "RPBE single point of a molecule in our DFT code, with a search for lower electronic states (4 atoms): 6 s on 8 vCPUs (AMD EPYC).", "HSE06-D3(BJ) single point of a molecule in our DFT code, with a search for lower electronic states (4 atoms): 12 s on 8 vCPUs (AMD EPYC).", "ωB97M-V single point of a molecule in our DFT code, with a search for lower electronic states (4 atoms): 25 s on 8 vCPUs (AMD EPYC).", "rev-vdW-DF2 single point in our DFT code, with a search for lower electronic states (158 atoms): 65 s on 16 vCPUs (AMD EPYC).", "RPBE single point in our DFT code, with a search for lower electronic states (158 atoms): 49 s on 16 vCPUs (AMD EPYC).", "HSE06-D3(BJ) single point in our DFT code, with a search for lower electronic states (158 atoms): 29 s on one H200.", "ωB97M-V single point in our DFT code, with a search for lower electronic states (158 atoms): 64 s on one H200.", "rev-vdW-DF2 single points on 3 structures in our DFT code, with a search for lower electronic states (162 atoms): 235 s on 16 vCPUs (AMD EPYC).", "RPBE single points on 3 structures in our DFT code, with a search for lower electronic states (162 atoms): 158 s on 16 vCPUs (AMD EPYC).", "HSE06-D3(BJ) single points on 3 structures in our DFT code, with a search for lower electronic states (162 atoms): 66 s on one H200.", "ωB97M-V single points on 3 structures in our DFT code, with a search for lower electronic states (162 atoms): 196 s on one H200.", "r²SCAN+rVV10 force constants by finite differences in our DFT code, 4 runs (158 to 162 atoms): 332 to 960 s each on 16 vCPUs (AMD EPYC).", "r²SCAN+rVV10 force constants by finite differences in our DFT code (4 atoms): 39 s on 8 vCPUs (AMD EPYC).", "single points of a molecule or a capped cluster in HSE06-D3(BJ), ωB97M-V, r²SCAN+rVV10, in a triple-zeta basis, in our DFT code, 5 runs (4 to 25 atoms): 3 to 39 s each on 8 vCPUs (AMD EPYC).", "CCSD(T) of a molecule or a capped cluster in a triple-zeta basis, with MP2 in a quadruple-zeta one, in our DFT code, 4 runs (21 to 25 atoms): 57 to 146 s each on 32 vCPUs (AMD EPYC).", "CCSD(T) of a molecule or a capped cluster in a triple-zeta basis, with MP2 in a quadruple-zeta one, in our DFT code (4 atoms): 4 s on 8 vCPUs (AMD EPYC)."]}